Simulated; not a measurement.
{"formula": "LuMgAu2", "space_group": "Fm-3m", "property": "Bader charges", "method": {"name": "r²SCAN, with Bader's analysis of the density", "program": "our DFT code", "known_error": "In our tests on over 100 crystals, our DFT code's and VASP's mean charges of an element differed by 0.01 e in the median, and by about 0.3 e at most, in perchlorates, where our DFT code's match a calculation with all the electrons."}, "notes": ["A Bader charge is not an oxidation state: in a salt it's usually smaller, and in an alloy it also counts how the atoms share the space.", "Our own script averages the atoms' charges, and gives any maximum of the density on a bond between two like atoms of a non-metal or metalloid to those atoms.", "Electrons between the atoms, as in an electride, count as an atom's unless the density has a maximum there.", "The values leave out spin–orbit coupling."], "values": {"mean_charges_e": {"Lu": 1.74, "Mg": 1.58, "Au": -1.66}, "mean_basin_volumes_Å3": {"Lu": 14.0, "Mg": 6.2, "Au": 29.1}}, "structure": {"cell": {"a": 6.795}, "sites": [["Lu", "4a", 0, 0, 0], ["Mg", "4b", 0.5, 0.5, 0.5], ["Au", "8c", 0.25, 0.25, 0.25]], "relaxed_in": "r²SCAN", "starting_structure": "a calculated one from the Materials Project"}, "ground_state": {"method": "r²SCAN", "program": "our DFT code", "energy_above_hull_meV_per_atom": 0, "magnetic_order": "none"}, "run_times": {"this_property": ["Our DFT code, r²SCAN single point with Bader charges (4 atoms, 14×14×14 k-mesh): 12 s on 4 vCPUs (Intel Xeon)."]}}